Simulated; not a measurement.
{"formula": "PaMnH6", "space_group": "R-3m", "property": "lattice thermal conductivity", "of": {"temperature_K": 300}, "method": {"name": "harmonic phonons by finite displacements in r²SCAN", "program": "Our DFT code for the forces and phonopy 4.13 for the interpolation, with our own scripts for the force constants and sums", "known_error": "In our tests of r²SCAN, 11 of 136 crystals with a measured structure had an imaginary mode, and in 7 crystals whose lowest mode was at 20i to 73i cm⁻¹, VASP's lay within 9 cm⁻¹ of it."}, "notes": ["Wavevectors q are in the reciprocal axes of the conventional cell.", "The vibrations are calculated without spin–orbit coupling, which can shift them with such heavy atoms.", "The remaining notes are on the crystal's structure and ground state.", "Few compounds of Pa have been made, so a missing competing phase is likelier than usual."], "caution": "Some of these results are doubtful; see the notes after them.", "values": {"conductivity_W_per_m_K": null}, "structure": {"cell": {"a": 4.264, "c": 10.683}, "sites": [["Pa", "3a", 0, 0, 0], ["Mn", "3b", 0, 0, 0.5], ["H", "18h", 0.1518, 0.8482, 0.2454]], "relaxed_in": "r²SCAN", "starting_structure": "a calculated one from the Alexandria database"}, "ground_state": {"method": "r²SCAN", "program": "our DFT code", "energy_above_hull_meV_per_atom": 0, "magnetic_order": "none"}, "notes_on_the_results": {"notes": ["No conductivity was calculated, since the Boltzmann equation needs every phonon to be real.", "There are imaginary modes at 3 of the 13 wavevectors that were calculated. The lowest calculated mode is 148i cm⁻¹ at q = (0, 0, 3/2). It has 53% of its kinetic energy on H and 47% on Pa. H moves furthest. So the crystal would distort at 0 K, unless zero-point motion prevents it. Heat can make such a structure stable, which harmonic phonons can't show.", "The remaining notes are on the crystal's structure and ground state.", "At its size, the gap in r²SCAN is typically 20 to 40% too narrow, by our tests, and can be under half the real one."]}, "run_times": {"this_property": ["Our DFT code, r²SCAN single point (8 atoms, 1,024 k-points): 19 s on 4 vCPUs (Intel Xeon).", "Our DFT code, r²SCAN single point, 90 runs: from 7 s (8 atoms, 1,024 k-points) to 90 s (32 atoms, 256 k-points) on 16 vCPUs, summing to 65 min.", "Our DFT code, r²SCAN DFPT permittivity and Born charges with their ground state (8 atoms, 432 k-points, 576-point k-mesh for the field's response in a reduced basis, 1,568-point k-mesh for the sum of the electric susceptibility): 40 s on 16 vCPUs (Intel Xeon).", "phonopy, phonon spectrum and thermal properties from given force constants (8 atoms): 4 s on 4 vCPUs (AMD EPYC).", "phonopy, phonon density of states from given force constants (8 atoms): 3 s on 4 vCPUs (AMD EPYC).", "Together these used 17 vCPU-hours."]}}